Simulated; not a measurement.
{"formula": "BaTeS3", "space_group": "Pnma", "property": "point defect", "of": {"defect": "Dy on Te's site"}, "method": {"name": "r²SCAN+rVV10 supercell at one k-point, searched from several starting structures in PBEsol, corrected for its size, and set against HSE06's band edges, with the 4f electrons of Dy held in the core, as many as Dy³⁺ has", "program": "VASP 6.6.1, with our DFT code for the band edges and the permittivity, and pydefect 0.10.1 for the correction", "known_error": "This sort of defect wasn't checked systematically, but donors' levels deeper than 0.1 eV were 0.4 eV from measured ones on average, and anion vacancies' 0.6 eV; any level at which the 4f shell of Dy gains or loses an electron is missing, and so is any charge that needs one; formation energies were 0.5 eV off for Schottky and Frenkel pairs, nearly all in halides, and a like calculation of neutral oxygen vacancies was 0.8 eV off."}, "notes": ["Charges from +3 to −1 were calculated, in a supercell of 60 atoms whose images lie 10.2 Å apart. There, at one mean-value k-point, away from Γ, VASP relaxed 16 defect structures with PBEsol, and then, with r²SCAN+rVV10, the best at each charge that the defect held. A relaxation stops, often at its first step in the second functional, once it is predicted to gain under 4 meV more in the first or 8 meV in the second, and that gain is counted. One that runs out of steps may have up to 50 meV left. The size correction (after Kumagai and Oba) uses a static permittivity of 11.0 to 17.4 by axis.", "The 4f electrons of Dy are held in the core, so any band edge, level or trapping that they would bring is left out.", "The remaining notes are on the crystal's structure and ground state.", "The gap in r²SCAN+rVV10 is typically 20 to 30% too narrow, by our tests."], "caution": "Some of these results are doubtful; see the notes after them.", "values": {"host_band_gap_eV": 2.68, "stable_charges": [3, 1, -1], "further_charges_may_be_stable": true, "transition_levels": [{"charges": "+3/+1", "above_valence_band_eV": 0.24, "below_conduction_band_eV": 2.44}, {"charges": "+1/-1", "above_valence_band_eV": 0.97, "below_conduction_band_eV": 1.71}], "formation_energy_with_fermi_level_at_valence_band_top_eV": {"+3": 0.46, "+1": 0.93, "-1": 2.88}, "formation_energy_with_fermi_level_in_mid_gap_eV": 1.54, "growth_for_these_energies": {"favours_the_defect": "most", "chemical_potentials_from_elements_at_0_K_eV": {"Dy": -6.06, "Te": -0.16}, "in_equilibrium_with": ["solid BaS₃ from the Materials Project", "solid BaS from the Materials Project", "solid BaDy₂S₄ from the Materials Project"]}}, "structure": {"cell": {"a": 7.435, "b": 6.912, "c": 10.981}, "sites": [["Ba", "4c", 0.245, 0.25, 0.0869], ["Te", "4c", 0.4767, 0.25, 0.7552], ["S", "4c", 0.1309, 0.25, 0.5556], ["S", "8d", 0.1232, 0.514, 0.8416]], "relaxed_in": "r²SCAN+rVV10", "starting_structure": "a calculated one from the Materials Project"}, "ground_state": {"method": "r²SCAN+rVV10", "program": "our DFT code", "energy_above_hull_meV_per_atom": 0, "magnetic_order": "none"}, "notes_on_the_results": {"notes": ["Aligned by the mean electrostatic potential, HSE06's valence-band top lies 0.33 eV below r²SCAN+rVV10's, and its conduction-band bottom 0.25 eV above r²SCAN+rVV10's, whose gap is 2.11 eV with the supercell's settings. These values leave out spin–orbit coupling, which narrows the ground state's gap by 0.03 eV. Unless it is said below, a deep level stays put while those edges move, so its depth changes by that edge's shift.", "The level (+3/+1) is where those two charges cross, but the charge +2 may be stable between them, since its electron might trap itself in so polar a crystal, and no distortion that would trap it was calculated. The charge of +1 may not be stable at all, since the state at a charge of +2 may lie lower. The level (+1/−1) takes more than one electron at once (negative U), and there the charge 0 lies 0.32 eV higher with its hole self-trapped (and its self-interaction taken out).", "At a charge of −1, it has 6 S at 2.56 to 3.02 Å, where Te had 3 S at 2.38 Å, and lies 0.3 Å off the site. At a charge of +1, it has 6 S at 2.52 to 3.01 Å, where Te had 3 S at 2.38 Å, and lies 0.8 Å off the site, and 2 S atoms have moved 0.8 to 0.9 Å off their sites, and two S have formed a bond of 2.11 Å. At a charge of +3, it has 6 S at 2.52 to 2.92 Å, where Te had 3 S at 2.38 Å, and lies 0.8 Å off the site, and 2 S atoms have moved 1.1 to 1.4 Å off their sites, and two S have formed a bond of 2.08 Å.", "The following capture's numbers are only for information, and aren't settled, since one of its two states is never stable. At a charge of 0 the defect can capture an electron from the conduction-band bottom, which frees 2.03 eV. The atoms then move, by 6.5 amu^½ Å in mass-weighted distance, and give 0.80 eV to phonons, so the emission peaks at 1.23 eV. Of that relaxation, 0.14 eV is the correction for the cell's size, mostly for the ions' polarisation beyond it. The motion and its forces are only those within the cell. By the forces that set off that motion, the phonons' mean energy is 20 meV, and so the Huang–Rhys factor is 41. That makes the band 0.29 eV wide at half its height in the cold, and 0.49 eV at 300 K. The two states' parabolas cross 0.47 eV up, which is the classical barrier to capture without light. Any error in HSE06's gap passes into these energies. This capture is at the level (0/−1), 0.65 eV above the valence-band top and 2.03 eV below the conduction-band bottom. That isn't among the levels above, since the state at a charge of 0 misses being stable by 0.32 eV where it comes nearest. In that state the hole traps itself. It is shared by two S, which close from 3.83 to 3.24 Å and hold 39% and 38% of its orbital.", "These further numbers aren't settled. A state at a charge of +2 isn't counted, since this method can't put a further, loosely held hole on the same footing as the trapped first one. If it is counted, then by r²SCAN+rVV10's own states, at +3, +2, +1, 0 and −1, without the trapped one, the metastable (+3/+2) lies 0.43 eV above the valence-band top.", "With the Fermi level at the valence-band top, the formation energy is 2.23 eV at a charge of 0. By these runs that charge is never stable.", "The level (+3/+1) lies inside r²SCAN's own valence band, and would leave the gap if it moved with that edge to HSE06's. This Dy has no valence electron left to give once the defect's charge is −1, so at +1 and +3 the further holes are on the host's atoms. Only the nearest neighbours are listed, so longer bonds may be left out. HSE06 often makes so wide a gap too narrow, by a few tenths of an eV or, in the widest, by over 2 eV, so levels may lie further from one edge or both than is given, and one just inside the true gap may be missed. The edges' error also passes into the formation energies of charged states, and of those with a shallow or localised carrier."]}, "run_times": {"this_property": ["Our DFT code, r²SCAN single point, 2 runs (20 atoms): 11 s (24 k-points) and 19 s (72 k-points) on 4 vCPUs (AMD EPYC).", "Our DFT code, r²SCAN single point with band energies, 2 runs (20 atoms, 24 k-points): 7 s (bands at 16 k-points) and 10 s (bands at 44 k-points) on 16 vCPUs (AMD EPYC).", "Our DFT code, r²SCAN single point with band energies (20 atoms, 24 k-points, bands at 14 k-points): 16 s on 4 vCPUs (AMD EPYC).", "Our DFT code, HSE06 single point with band energies (20 atoms, 24 k-points, bands at 3 k-points): 2.4 min on 32 vCPUs (AMD EPYC).", "Our DFT code, r²SCAN single point with band energies (20 atoms, 54 k-points, bands at 4 k-points): 27 s on 4 vCPUs (AMD EPYC).", "Our DFT code, r²SCAN DFPT Γ-point phonons, permittivity and Born charges with their ground state (20 atoms, 36 k-points, 75-point k-mesh for the density and further k-points of its own for the field's response): 2.1 min on 16 vCPUs (AMD EPYC).", "Our DFT code, r²SCAN DFPT Γ-point phonons with their ground state (20 atoms, 96 k-points): 2.2 min on 16 vCPUs (AMD EPYC).", "pydefect, finite-size charge corrections, 21 runs: 2 to 3 s each on 4 vCPUs, summing to 48 s.", "Its runs, timed or not, include those on the perfect crystal, and any on an element, but not those behind its hull of competing phases."]}}